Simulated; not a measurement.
{"formula": "Rb2C6O4Br2·2H2O", "space_group": "P2_1/c", "property": "surface energy and band edges", "of": {"face": "(0 1 1)", "termination": "H, with Rb at 0.17 Å beneath it as cut"}, "method": {"name": "r²SCAN+rVV10 on a slab, with HSE06 for the band edges that are marked so", "program": "dft", "known_error": "In our tests on ten faces, ionisation energies were on average 0.4 eV off in HSE06 and 0.8 in r²SCAN, and up to 1.1 and 1.7 too low (MgO), and seven faces' affinities 0.3 and 0.4 eV off on average, and up to 0.9 and 1.2; the surface energy is untested."}, "notes": ["The band edges are the crystal's own, and leave out the face's states in the gap.", "The slab is bare and stoichiometric. A learned potential (PET-OMat) chose its cut and starting positions, from which r²SCAN+rVV10 relaxed it, with its middle held. A reconstruction may have been missed.", "The remaining notes are on the crystal's structure and ground state.", "The gap in r²SCAN+rVV10 is typically 20 to 30% too narrow, by our tests."], "caution": "The crystal's structure or ground state is in some doubt; see the notes after the results.", "values": {"surface_energy_J_per_m2": 0.32, "ionisation_energy_eV": 4.51, "electron_affinity_eV": 2.96, "ionisation_energy_hse06_eV": 4.91, "electron_affinity_hse06_eV": 2.61, "gap_at_face_eV": 1.13, "filled_surface_states_above_valence_top_eV": 0.27, "empty_surface_states_below_conduction_bottom_eV": 0.14, "tensile_surface_stress_averaged_over_directions_N_per_m": 0.1, "outer_atoms_move_out_from_slab_middle_A": {"H": -0.03}}, "structure": {"cell": {"a": 3.899, "b": 9.417, "c": 15.184, "beta": 100.51}, "sites": [["Rb", "4e", 0.1274, 0.1624, 0.2989], ["H", "4e", 0.4936, 0.0715, 0.7547], ["H", "4e", 0.4042, 0.1436, 0.6615], ["C", "4e", 0.3748, 0.643, 0.4956], ["C", "4e", 0.3737, 0.5667, 0.5744], ["C", "4e", 0.4899, 0.5877, 0.4202], ["O", "4e", 0.2721, 0.6147, 0.6423], ["O", "4e", 0.344, 0.0629, 0.6954], ["O", "4e", 0.4904, 0.6524, 0.3487], ["Br", "4e", 0.2231, 0.6649, 0.9915]], "relaxed_in": "r²SCAN+rVV10", "starting_structure": "a measured one from the Crystallography Open Database", "slab": {"atoms": 120, "thickness_A": 23.9, "surface_cell": {"a": 3.9, "b": 17.87, "gamma": 81.1}}}, "ground_state": {"method": "r²SCAN+rVV10", "program": "dft", "energy_above_hull_meV_per_atom": 250, "magnetic_order": "none"}, "notes_on_the_results": {"notes": ["The cut breaks 5.8 Rb–Br (3.69 Å) and 5.8 Rb–O (2.85 to 3.15 Å) bonds per nm², besides 2.9 Rb–O (3.22 Å) contacts and 2.9 H···O (1.98 Å) hydrogen bonds, for the two new faces together.", "The remaining notes are on the crystal's structure and ground state.", "Its volume ends 5% smaller than in the measured structure from which it began."]}, "run_times": {"this_property": ["The learned potential PET-OMat, first guess at the structure, which DFT may not use (40 atoms): 20 s on 4 vCPUs (AMD EPYC).", "The learned potential PET-OMat, screening and relaxations of candidate slabs, 4 runs: from 3.4 min (at most 128 atoms, 1 face) to 21 min (at most 128 atoms, 9 faces) on 16 vCPUs (AMD EPYC), summing to 49 min.", "r²SCAN+rVV10 relaxation in a fixed cell, 10 runs (cell with vacuum): from 63 s (80 atoms, 5 k-points, 10 steps) to 5.2 min (240 atoms, 4 k-points, 7 steps) on 16 vCPUs (Intel Xeon), summing to 26 min.", "r²SCAN+rVV10 single point, 18 runs: from 11 s (40 atoms, 42 k-points) to 3.7 min (240 atoms, 4 k-points, cell with vacuum) on 16 vCPUs (Intel Xeon), summing to 22 min.", "r²SCAN+rVV10 single point with band energies, 7 runs: from 8 s (40 atoms, 24 k-points, bands at 1 k-point) to 9.7 min (200 atoms, 6 k-points, bands at 12 k-points, cell with vacuum) on 16 vCPUs (Intel Xeon), summing to 29 min.", "HSE06 single point with band energies (40 atoms, 24 k-points, bands at 1 k-point): 52 s on 32 vCPUs (Intel Xeon).", "HSE06 single point, 5 runs (cell with vacuum): from 2.6 min (80 atoms, 4 k-points) to 5.4 min (160 atoms, 2 k-points) on 16 vCPUs (Intel Xeon), summing to 22 min.", "Together these used 40 vCPU-hours.", "These runs were for 5 cuts of its faces together."]}}